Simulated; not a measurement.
{"formula": "K3MnCl6", "space_group": "P2_1/c", "property": "effective masses", "method": {"name": "r²SCAN+U+rVV10 without spin–orbit coupling or phonons, as the bare bands' conductivity masses, averaged over each edge's carriers at 300 K", "program": "The DFT code and BoltzTraP2 26.3.1"}, "notes": ["A carrier's mass is the harmonic mean over directions.", "The distance to the next band is the least at one k-point, among the states within 0.1 eV of the edge.", "A density-of-states mass is that of one band with both spins which would hold as many carriers.", "The moments are held in their order, which a real crystal may have lost at 300 K. Another order, even of nearly the same energy, can halve or double a heavy mass.", "Values are capped at 50 mₑ. A heavier mass is only rough, and the interpolation's noise can make it far too light.", "These masses can depend strongly on the U, and with the same U two codes differed by a quarter in one of our tests. Real carriers in such a crystal may hop as small polarons, which are left out.", "Coordinates of k are in the reciprocal axes of the conventional cell.", "The remaining notes are on the crystal's structure and ground state.", "In our tests on five chlorides and bromides, the gap in r²SCAN with a U was up to 1.5 eV too narrow.", "r²SCAN+U+rVV10 can choose the wrong magnetic order, or give one to a crystal that really has none."], "caution": "Some of these results are doubtful; see the notes after them.", "structure": {"cell": {"a": 6.978, "b": 7.792, "c": 12.128, "beta": 123.69}, "sites": [["K", "2a", 0, 0, 0], ["K", "4e", 0.2171, 0.0861, 0.7527], ["Mn", "2d", 0.5, 0, 0.5], ["Cl", "4e", 0.1779, 0.1562, 0.4565], ["Cl", "4e", 0.2696, 0.7173, 0.4321], ["Cl", "4e", 0.3959, 0.0402, 0.2844]], "relaxed_in": "r²SCAN+U+rVV10 (U = 1.7 eV on Mn)", "starting_structure": "a calculated one from the Alexandria database"}, "values": {"electron_mass_mₑ": 14, "electron_masses_by_direction_mₑ": {"at 6° from the normal to the ab plane": 8.6, "along b": 20, "at 6° from a": 24}, "electron_density_of_states_mass_mₑ": 5.7, "effective_density_of_conduction_states_at_300_K_per_cm3": 3.4e+20, "conduction_bottom_at": "Γ", "distance_to_the_next_conduction_band_of_its_spin_eV": 0.0, "distance_to_the_conduction_bottom_of_the_other_spin_eV": 2.67, "hole_mass_mₑ": 8.2, "hole_masses_by_direction_mₑ": {"along b": 4.7, "along a": 6.8, "normal to the ab plane": "over 50"}, "hole_density_of_states_mass_mₑ": 10, "effective_density_of_valence_states_at_300_K_per_cm3": 7.9e+20, "valence_top_at": "zone-boundary point k = (0.5, 0, 0)", "distance_to_the_next_valence_band_of_its_spin_eV": 0.0, "distance_to_the_valence_top_of_the_other_spin_eV": 0.58}, "ground_state": {"method": "r²SCAN+U+rVV10", "program": "dft", "energy_above_hull_meV_per_atom": 31, "magnetic_order": "ferromagnetic", "kind_of_order_is_decided_in_this_method": false}, "notes_on_the_results": {"notes": ["Holes, whose edge lies at the zone-boundary point k = (0.5, 0, 0): 4.65 mₑ along b, 6.75 along a and 400 normal to the ab plane, with a harmonic mean of 8.21. Their density-of-states mass, that of one band with both spins which would hold as many carriers as all their valleys do, is 9.98 mₑ. Two bands of one spin meet at the edge, to within 5 meV. The other spin's edge lies about 0.58 eV lower.", "The gap of these bands, 0.70 eV, is well under HSE06's, 1.81, but HSE06 can overstate the gaps of such compounds, so either may be the nearer.", "The remaining notes are on the crystal's structure and ground state.", "Another structure of this formula, one built by analogy with a form of K₃ScCl₆, in space group P2_1/c too but with its atoms arranged differently, lies 29 meV per atom below the crystal.", "The magnetic order is undecided, since the lowest states are too close to rank with confidence.", "The gap depends on the order: in r²SCAN+U+rVV10 and on the same k-points, another state, with opposed spins and no net moment, has a gap that is 0.08 eV wider."], "on_the_method": {"known_error": "We have no test on magnets or on bands as narrow as its electrons' and holes', whose masses depend strongly on the functional and the U, and whose real carriers often hop as small polarons."}}, "run_times": {"this_property": ["r²SCAN+U+rVV10 single point with band energies, 5 runs (20 atoms, 72 k-points, spin-polarised): from 18 s (bands at 33 k-points) to 90 s (bands at 320 k-points) on 16 vCPUs (AMD EPYC), summing to 4.6 min.", "BoltzTraP2, band interpolation and Boltzmann transport (20 atoms, 4 bands, 436 irreducible k-points): 3 s on 4 vCPUs (AMD EPYC).", "Together these used 73 vCPU-minutes."]}}